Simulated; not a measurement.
{"formula": "Zr3NiPtAuAl3", "space_group": "P-6", "property": "Mössbauer parameters", "of": {"nucleus": "197Au"}, "method": {"name": "r²SCAN", "program": "dft", "known_error": "Those of linear gold(I) were 11 to 38% too small, and those of square-planar gold(III) up to 1.9 mm/s off, most of all where the measured one is near zero."}, "notes": ["Spin–orbit coupling is left out, which can move the gradients at and beside Pt and Au. In our tests it moved some heavy elements' by next to nothing, and Bi's in Bi₂Se₃ by over half.", "The line was fitted to shifts from −1.47 to +2.45 mm/s, so one outside that range may be further off."], "values": {"sites": {"Au": {"isomer_shift_mm_per_s": null, "quadrupole_splitting_mm_per_s": -0.82, "Vzz_1e21_V_per_m2": -7.71, "asymmetry": 0, "Vzz_axis": "along c"}}}, "structure": {"cell": {"a": 6.766, "c": 3.948}, "sites": [["Zr", "3j", 0.0081, 0.4065, 0], ["Ni", "1a", 0, 0, 0], ["Pt", "1d", "1/3", "2/3", 0.5], ["Au", "1f", "2/3", "1/3", 0.5], ["Al", "3k", 0.2361, 0.2383, 0.5]], "relaxed_in": "r²SCAN", "starting_structure": "a calculated one from the Open Quantum Materials Database"}, "ground_state": {"method": "r²SCAN", "program": "dft", "energy_above_hull_meV_per_atom": 6, "magnetic_order": "none"}, "notes_on_the_results": {"notes": ["The parameters are for atoms at rest. Velocities are for the γ ray of 77.3 keV. The splitting has the sign of eQVzz, for the ground level's tabulated quadrupole moment Q of +547 mb (Stone, IAEA, INDC(NDS)-0833, 2021).", "At Au the isomer shift comes out as +6.11 mm/s.", "By Löwdin's projections in the DFT code, Au's d orbitals hold 9.47 electrons, and dxy + dx²−y² − (dxz + dyz)/2 − dz² is 0.00, with z along the axis of Vzz. These counts move charge from anions to cations, so they compare only between sites with like neighbours, and to about 0.03 electron. A positive imbalance makes Vzz more positive, but uneven p orbitals, which aren't counted, often outweigh it.", "The isomer shift is against a source in Pt, from the density at the nucleus by a straight line that is fitted to the measured shifts of 12 sites. It misses those by nearly a fifth of their range, so the shift isn't given as a value."]}, "run_times": {"this_property": ["r²SCAN single point with electric field gradients (9 atoms, 3,024 k-points): 3.0 min on 4 vCPUs (Intel Xeon).", "r²SCAN single point with electric field gradients on a coarser k-mesh as a check (9 atoms, 1,600 k-points): 68 s on 4 vCPUs (Intel Xeon).", "r²SCAN single point (9 atoms, 832 k-points): 35 s on 4 vCPUs (AMD EPYC).", "Together these used 19 vCPU-minutes."]}}